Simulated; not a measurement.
{"formula": "Lu3Ga5O12", "space_group": "Ia-3d", "property": "point defect", "of": {"defect": "Si on Ga's site", "site": ["Ga", "24d", 0.375, 0, 0.25]}, "method": {"name": "DD-RSH-CAM supercell at one k-point, with the atoms held where r²SCAN left them after a search in PBEsol, and corrected for its size", "program": "VASP 6.6.1, with our DFT code for the band gap and the permittivities, and pydefect 0.10.1 for the correction", "known_error": "Seventeen donors' levels were 0.19 eV from measured ones on average, but the six deeper than 0.1 eV were 0.4 off and the worst 1.7."}, "notes": ["Charges from +1 to −1 were calculated, in a supercell of 80 atoms whose images lie 10.5 Å apart. There, at one mean-value k-point, away from Γ, VASP relaxed twelve defect structures with PBEsol, and then, with r²SCAN, the best at each charge that the defect held. A relaxation stops, often at its first step in the second functional, once it is predicted to gain under 4 meV more in the first or 8 meV in the second, and that gain is counted. One that runs out of steps may have up to 50 meV left. The size correction (after Kumagai and Oba) uses a static permittivity of 13.2. Of two sites it is on the one that is lowest at a charge of +1, by 0.80 eV in PBEsol. Its other charges were started only there, and on another site its levels may differ.", "Only the nearest neighbours are listed, so longer bonds may be left out.", "The remaining notes are on the crystal's structure and ground state.", "The gap in r²SCAN is typically 20 to 30% too narrow, by our tests."], "caution": "Some of these results are doubtful; see the notes after them.", "values": {"host_band_gap_eV": 6.65, "stable_charges": [1, 0], "transition_levels": [{"charges": "+1/0", "above_valence_band_eV": 6.63, "below_conduction_band_eV": 0.03, "kind": "shallow donor"}]}, "structure": {"cell": {"a": 12.172}, "sites": [["Lu", "24c", 0.125, 0, 0.25], ["Ga", "16a", 0, 0, 0], ["Ga", "24d", 0.375, 0, 0.25], ["O", "96h", 0.0266, 0.0569, 0.6505]], "relaxed_in": "r²SCAN", "starting_structure": "a calculated one from the Materials Project"}, "ground_state": {"method": "r²SCAN", "program": "our DFT code", "energy_above_hull_meV_per_atom": 0, "magnetic_order": "none"}, "notes_on_the_results": {"notes": ["VASP then ran DD-RSH-CAM on three of the defect's structures and on the perfect cell, with the atoms held. Those are the states that were stable in r²SCAN or might become so, and the hybrid hasn't tested any other charge. The valence-band top is the perfect cell's highest level, moved by r²SCAN's step from its k-point to the true top, and the gap of 6.7 eV is DD-RSH-CAM's by our DFT code. DD-RSH-CAM's share of exact exchange falls from 100% at short range to 26% at long range, which is the inverse of the crystal's electronic permittivity, and is half way between at 0.3 Å.", "As the Fermi level rises through the gap, the defect's charge goes from +1 to 0. (+1/0) is shallow: no deeper state of its electron was found, and a hydrogen-like model with a calculated band mass of 0.32 free-electron masses binds it by roughly 0.025 eV. No negative state was found to be stable in the gap.", "Counting from the valence-band top, the study from r²SCAN's energies, in HSE06's gap of 5.2 eV, has (+1/0) shallow, about 0.025 eV from the conduction-band bottom by a hydrogen-like model.", "At a charge of +1, it has 4 O at 1.64 Å, where Ga had 4 O at 1.84 Å.", "In DD-RSH-CAM some of the charge is in a band at a charge of 0, so that state is left out.", "These further numbers aren't settled. A state at a charge of 0 isn't counted, since some of the charge is in a band. If it is counted, then by DD-RSH-CAM's own states, at +1, 0 and −1, (+1/0) lies 0.06 eV inside the conduction band. The energy of so spread an electron depends on the cell. At its one k-point, the perfect crystal's lowest empty level lies 0.64 eV above the conduction-band bottom, and the electron gains up to 0.47 eV by exchange with itself.", "A shallow level's depth isn't the hybrid's own, since the model takes its mass and permittivity from the study in r²SCAN. In our tests on nine oxides of Zn, Cd or main-group metals, DD-RSH-CAM's gap was always wider than the measured one, by 0.7 eV on average. So this gap may be too wide, and levels may lie nearer one edge or both than is given."]}, "run_times": {"this_property": ["Our DFT code, r²SCAN DFPT permittivity and Born charges with their ground state (80 atoms, 3×3×3 k-mesh, further k-points of its own for the field's response): 3.5 min on 16 vCPUs (Intel Xeon).", "Our DFT code, RPA@r²SCAN dielectric matrix at one q-point with its ground state (80 atoms, 1 k-point, 3,761 empty bands, 100 eV screening cutoff): 7.8 min on 16 vCPUs (AMD EPYC).", "Our DFT code, DD-RSH-CAM single point (80 atoms, 2×2×2 k-mesh): 3.5 min on 32 vCPUs (AMD EPYC).", "Our DFT code, r²SCAN single point (80 atoms, 3×3×3 k-mesh): 17 s on 16 vCPUs (AMD EPYC).", "Our DFT code, HSE06 single point (80 atoms, 2×2×2 k-mesh): 3.9 min on 32 vCPUs (AMD EPYC).", "Our DFT code, r²SCAN single point with band energies (80 atoms, 3×3×3 k-mesh, bands at 4 k-points): 20 s on 16 vCPUs (AMD EPYC).", "Our DFT code, r²SCAN DFPT Γ-point phonons, permittivity and Born charges with their ground state (80 atoms, 3×3×3 k-mesh, further k-points of its own for the field's response): 8.7 min on 16 vCPUs (AMD EPYC).", "pydefect, finite-size charge corrections, 14 runs: 2 to 3 s each on 4 vCPUs, summing to 32 s.", "Its runs, timed or not, include those on the perfect crystal, and the semilocal search for the defect's structures."]}}